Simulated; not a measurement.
{"formula": "In2AlSb3", "space_group": "I-4m2", "property": "piezoelectric response", "method": {"name": "r²SCAN+rVV10, from the Berry phases and stresses of strained cells, the Born charges and the vibrations at Γ, at 0 K, with the response to a field in r²SCAN", "program": "dft", "known_error": "In our tests of r²SCAN on three crystals like wurtzite, d₃₃ was 2 to 20% from the measured one, and a soft crystal's coefficients, or those whose electrons' and atoms' parts largely cancel, can be much further off."}, "notes": ["The coefficients are the independent ones of one domain, in Voigt's notation, with x along a and y in the plane of a and b. e is for a held strain, and d for a free crystal.", "The values leave out spin–orbit coupling.", "The remaining notes are on the crystal's structure and ground state.", "Without spin–orbit coupling, a narrow gap in r²SCAN+rVV10 of a compound of Sb, Te, Hg or Tl can be too wide as well as too narrow.", "With spin–orbit coupling a gap in r²SCAN+rVV10 is usually too narrow, so it needn't be nearer the real one than the gap without."], "caution": "Some of these results are doubtful; see the notes after them.", "structure": {"cell": {"a": 4.519, "c": 19.212}, "sites": [["In", "4e", 0, 0, 0.3365], ["Al", "2a", 0, 0, 0], ["Sb", "2c", 0, 0.5, 0.25], ["Sb", "4f", 0, 0.5, 0.5761]], "relaxed_in": "r²SCAN+rVV10", "starting_structure": "a calculated one, made by putting other elements into a structure from the Materials Project or the Crystallography Open Database and relaxing it with the learned potential PET-OMat"}, "values": {"largest_longitudinal_e_C_per_m2": 0.12, "largest_longitudinal_d_pC_per_N": 1.8, "largest_shear_d_pC_per_N": 3.2, "size_of_hydrostatic_d_pC_per_N": 0.0, "largest_longitudinal_g_mV_m_per_N": 13.6, "largest_thickness_coupling_k2_percent": 0.1, "largest_shear_thickness_coupling_k2_percent": 0.2, "largest_clamped_film_e31f_C_per_m2": 0.1, "largest_harvesting_figure_GPa": 0.1, "e_C_per_m2": {"e15": -0.1, "e31": -0.09}, "d_pC_per_N": {"d15": -3.2, "d31": -1.4}, "elastic_constants_GPa": {"C11": 88.8, "C12": 22.5, "C13": 38.4, "C33": 71.8, "C44": 32.6, "C66": 17.1}}, "ground_state": {"method": "r²SCAN+rVV10", "program": "dft", "energy_above_hull_meV_per_atom": 8, "magnetic_order": "none"}, "notes_on_the_results": {"notes": ["The longitudinal e is largest in size along (x, y, z) = (0.82, 0.00, 0.58), at −0.12 C/m². Of that, −0.75 comes from the electrons with the atoms held, and +0.63 from the atoms' shifts.", "A plate's most nearly longitudinal thickness vibration has a coupling k² of up to 0.1%, with the plate's normal along (x, y, z) = (0.81, 0.00, 0.58). Along it, the static permittivity with the cell held is 14.6, and the stiffness against stretching is 93 GPa. A shear thickness vibration's k² is up to 0.2%, with the normal along a.", "In a film that its substrate holds in the plane, the transverse coefficient e₃₁,f, which is the charge on its faces for a stretch in the plane, is up to 0.10 C/m² in size, with the film's normal along the lattice's [110]. The harvesting figure e₃₁,f²/ε is up to 0.1 GPa, with the normal along the lattice's [110], where the film's relative permittivity is 14.7.", "In size, the largest longitudinal d is 1.8 pC/N, along (x, y, z) = (0.82, 0.00, 0.58). The largest voltage coefficient g of a plate with electrodes on its faces, which is d over the free crystal's permittivity, both along its normal, is 13.6 mV m/N, along (x, y, z) = (0.81, 0.00, 0.58). The largest shear coefficient of any cut is 3.2 pC/N in size, with the field along a, and the shear in a plane that contains the field. The crystal isn't polar, so an equal pressure on all sides gives no polarisation.", "The electrons' and the atoms' parts largely cancel, so e and the figures that follow from it are rough."]}, "run_times": {"this_property": ["r²SCAN+rVV10 finite-difference Γ-point phonons with their ground state (6 atoms, 243 k-points): 96 s on 16 vCPUs (AMD EPYC).", "r²SCAN DFPT permittivity and Born charges with their ground state (6 atoms, 243 k-points, 864-point k-mesh for the field's response in a reduced basis): 3.6 min on 16 vCPUs (AMD EPYC).", "r²SCAN+rVV10 single point with Berry-phase polarisation (6 atoms, 10×10×10 k-mesh): 70 s on 4 vCPUs (AMD EPYC).", "r²SCAN+rVV10 single point with Berry-phase polarisation, 4 runs (6 atoms, 10×10×10 k-mesh): 31 to 72 s each on 16 vCPUs, summing to 3.0 min.", "Together these used 2.3 vCPU-hours."]}}